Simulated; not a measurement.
{"formula": "Ra2Cu3O4Cl2", "space_group": "I4/mmm", "property": "relaxed structure and formation energy", "method": {"name": "r²SCAN", "program": "dft", "known_error": "On oxides and halides in our tests, it missed measured formation enthalpies by 0.07 eV per atom and volumes by 1% on average."}, "notes": ["A learned potential took the relaxation's first steps, and DFT finished it. No distortion of lower symmetry was looked for, except any that an order of spins or orbitals brings, so the crystal may be unstable against one.", "The values with spin–orbit coupling rest on a further run, with no atom moved and the spins started along c. All the others leave it out.", "The hull is built from a list of measured and predicted phases of these elements, in the same method. Most of those were relaxed by a learned potential and then loosely by DFT, which in a few left the potential's cell as it was.", "In our tests the cohesive energies of 22 transition metals missed by 0.4 eV per atom on average, and a compound carries its elements' errors in proportion.", "The states at the Fermi level are averaged over about 0.1 eV.", "A label such as Cu1 counts that element's sites, in the structure's order.", "The formation energy is relative to bcc Ra, fcc Cu, O₂ molecules and Cl₂ molecules.", "Our list of phases has no other structure of this formula, so none was compared.", "Nearly all the compounds of Ra from which the hull is built are copies of like elements' compounds, so a missing competing phase is likelier than usual.", "Radium has no stable isotope, so this crystal is radioactive.", "Without a U, r²SCAN can turn an insulating oxide or halide with moments into a metal.", "r²SCAN can give a metal moments that are too large, or that the real one lacks, and can choose the wrong order."], "caution": "Some of these results are doubtful; see the notes after them.", "values": {"formation_energy_eV_per_atom": -1.719, "energy_above_hull_meV_per_atom": 5, "cohesive_energy_eV_per_atom": 4.32, "band_gap_eV": 0.0, "states_at_fermi_level_per_eV_per_atom": 0.14, "unenhanced_sommerfeld_coefficient_mJ_per_K2_per_mol_of_atoms": 0.33, "density_g_per_cm3": 5.63, "volume_Å3_per_atom": 20.84, "magnetic_order": "ferrimagnetic", "kind_of_order_is_decided_in_this_method": false, "net_moment_μB_per_formula_unit": 0.91, "formation_energy_with_spin_orbit_eV_per_atom": -1.718, "band_gap_with_spin_orbit_eV": 0.0, "states_at_fermi_level_with_spin_orbit_per_eV_per_atom": 0.14, "dimensions_of_bonding": 3, "is_polar": false, "nearest_neighbours_Å": {"Cu–O": 1.91, "Ra–O": 2.86, "Ra–Cl": 3.24}, "neighbours": {"Ra": "4 O at 2.86 Å and 4 Cl at 3.24 Å", "Cu1": "4 O at 1.91 Å [CuO₄ square]", "Cu2": "4 O at 1.95 Å [CuO₄ square]", "O": "3 Cu (1 at 1.91 and 2 at 1.95 Å) and 2 Ra at 2.86 Å", "Cl": "4 Ra at 3.24 Å"}, "shortest_distances_of_other_pairs_Å": {"Cu–Cu": 2.76, "Ra–Cu": 3.44}, "lowest_mixture_of_other_formulas": [{"formula": "CuO", "space_group": "C2/c", "share_of_atoms": 0.4, "formation_energy_eV_per_atom": -0.771, "structure_is_from": "the Materials Project"}, {"formula": "Ra3Cu2O4Cl2", "space_group": "Pmma", "share_of_atoms": 0.4, "formation_energy_eV_per_atom": -2.095, "structure_is_by_analogy": true}, {"formula": "Ra4OCl6", "space_group": "P6_3mc", "share_of_atoms": 0.2, "formation_energy_eV_per_atom": -2.889, "structure_is_by_analogy": true}], "energy_above_that_mixture_meV_per_atom": 5}, "structure": {"cell": {"a": 5.515, "c": 15.076}, "sites": [["Ra", "4e", 0, 0, 0.3635], ["Cu", "2a", 0, 0, 0], ["Cu", "4c", 0, 0.5, 0], ["O", "8h", 0.2455, 0.2455, 0], ["Cl", "4d", 0, 0.5, 0.25]], "relaxed_in": "r²SCAN", "before_relaxation": {"source": "a guess, made by putting other elements into another crystal's structure, with its cell estimated from like compounds, by learned potentials and a fit to DFT's volumes", "space_group": "I4/mmm", "cell": {"a": 5.566, "c": 14.575}, "sites": [["Ra", "4e", 0, 0, 0.363], ["Cu", "2a", 0, 0, 0], ["Cu", "4c", 0, 0.5, 0], ["O", "8h", 0.2448, 0.2448, 0], ["Cl", "4d", 0, 0.5, 0.25]]}}, "notes_on_the_results": {"notes": ["Through its 4 O and 4 Cl, Ra shares a face with 1 Ra, edges with 4 Ra and 4 Cu, and corners with 4 Ra and 4 Cu. Through its 4 O, Cu1 shares edges with 4 Cu, and corners with 8 Ra. Through its 4 O, Cu2 shares edges with 4 Ra and 2 Cu, and corners with 4 Cu (Cu–O–Cu 178°).", "The relaxed crystal is itself among the listed phases, one built by analogy with a form of Ba₂Cu₃O₄Cl₂.", "The magnetic order is undecided, since the lowest states are too close to rank with confidence.", "It has no gap, as the valence and conduction bands overlap, by at least 0.30 eV.", "With spin–orbit coupling it has no gap, as the valence and conduction bands, of both spins together, overlap by at least 0.33 eV. Without it there is none, as they overlap by at least 0.30 eV. The two overlaps come from different k-points, so a change in them needn't all be the coupling's."]}, "run_times": {"relaxation_and_ground_state": ["The learned potential PET-MAD, first guess at the structure, which DFT may not use (11 atoms): 10 s on 4 vCPUs (AMD EPYC).", "r²SCAN single point, 8 runs: from 8 s (11 atoms, 100 k-points, light settings) to 57 s (22 atoms, 50 k-points, spin-polarised, light settings) on 4 vCPUs, summing to 5.2 min.", "r²SCAN single point, 6 runs (spin-polarised): from 32 s (22 atoms, 64 k-points, light settings) to 3.2 min (22 atoms, 196 k-points) on 16 vCPUs, summing to 7.0 min.", "r²SCAN relaxation, 3 runs (spin-polarised): from 56 s (11 atoms, 200 k-points, 6 steps) to 5.2 min (22 atoms, 100 k-points, 5 steps) on 16 vCPUs (Intel Xeon), summing to 7.2 min.", "r²SCAN single point with band energies, 3 runs (11 atoms, 392 k-points, spin-polarised): from 51 s (bands at 21 k-points) to 66 s (bands at 18 k-points) on 16 vCPUs, summing to 3.0 min.", "r²SCAN single point with density of states (11 atoms, 128 k-points, 1,024-point k-mesh for the density of states, spin-polarised): 38 s on 16 vCPUs (Intel Xeon).", "r²SCAN+SOC single point with density of states (11 atoms, 128 k-points, 1,024-point k-mesh for the density of states): 5.5 min on 16 vCPUs (Intel Xeon).", "r²SCAN+SOC single point with band energies (11 atoms, 128 k-points, bands at 13 k-points): 98 s on 16 vCPUs (Intel Xeon).", "Together these used 7.0 vCPU-hours."]}}